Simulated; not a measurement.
{"formula": "La3Ga5ZrO14", "space_group": "P321", "property": "spin–orbit splittings at the band edges", "method": {"name": "r²SCAN with spin–orbit coupling", "program": "dft", "known_error": "In our tests on 11 semiconductors with no atom heavier than tellurium, r²SCAN's split-off energies were typically 5% under the measured ones (in Carrier and Wei, arXiv:cond-mat/0403409), while its gaps are usually too narrow, and its spin splittings have had only one test against measurement (Sakano et al., arXiv:1205.3005)."}, "notes": ["The bands, and so the gap, were made self-consistent with spin–orbit coupling, with no atom moved.", "Coordinates of k are in the reciprocal axes of the conventional cell.", "The remaining notes are on the crystal's structure and ground state.", "The gap in r²SCAN is typically 20 to 30% too narrow, by our tests."], "values": {"r²SCAN_gap_without_the_coupling_eV": 4.52, "r²SCAN_gap_with_the_coupling_eV": 4.51, "valence_top_at": "near k = (0, 0, 0.46)", "conduction_bottom_at": "Γ", "valence_spin_splitting_meV": 20, "valence_spin_splitting_coefficient_α_eV_Å": 0.2, "conduction_spin_splitting_meV": 0, "conduction_spin_splitting_coefficient_α_eV_Å": "under 0.05"}, "structure": {"cell": {"a": 8.301, "c": 5.168}, "sites": [["La", "3e", 0.4267, 0, 0], ["Ga", "2d", "1/3", "2/3", 0.469], ["Ga", "3f", 0.7529, 0, 0.5], ["Zr", "1a", 0, 0, 0], ["O", "2d", "1/3", "2/3", 0.818], ["O", "6g", 0.083, 0.2295, 0.7551], ["O", "6g", 0.1467, 0.6875, 0.3032]], "relaxed_in": "r²SCAN", "starting_structure": "a calculated one from the Materials Project"}, "ground_state": {"method": "r²SCAN", "program": "dft", "energy_above_hull_meV_per_atom": 4, "magnetic_order": "none"}, "notes_on_the_results": {"notes": ["Without the coupling, neither edge is a threefold level that lies clear of the other bands, so no split-off energy is given.", "Spins at the valence edge: the band's two branches lie 20 meV apart. The edge lies 0.051 Å⁻¹ from A, where time reversal makes them meet, and 6.9 meV higher than the band there. Near A they part by 2αk, with a linear coefficient α of 0.20 eV Å along [0 0 1] and next to nothing across it. The spins keep mostly to one axis, along [0 0 1]. Their component along it makes up 100% of their squared length, with each direction of k weighted by its splitting squared. Rashba's pattern makes up 0% of the spins' squared length, with the same weights.", "Spins at the conduction edge: the band's two branches lie within 1 meV of each other. Near Γ they have no splitting that is linear in k, or one with a coefficient under 0.05 eV Å. The fit gives about 0.006, which is too small to be resolved here."]}, "run_times": {"this_property": ["r²SCAN+SOC single point with band energies (23 atoms, 36 k-points, with a search for the band edges over many further k-points): 64 s on 16 vCPUs (AMD EPYC)."]}}